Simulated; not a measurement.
{"material": "amorphous SiO₂/largely crystalline HfO₂ with an oxide layer of Nb, at 10.9×10¹⁴ cations/cm²", "family": "thinner and thicker dipole layers between amorphous silica and largely crystalline hafnia", "design": {"dopant": "Nb", "codopant": null, "share": 50, "cations": 12}, "added_cations_1e14_per_cm2": {"Nb": 10.88}, "method": "Learned potentials made this structure. NEP89 quenched the two films, and PET-MAD relaxed them, and then, with every mass set to 25 u, melted the middle of the stack at 5000 K, held it at 3200 K for 4.5 ps, cooled it to 1400 K in 9 ps and then to 100 K, and relaxed it. r²SCAN at 500 eV (PAW, Γ point, dipole correction) then relaxed it for up to 12 steps, towards 0.12 eV/Å. Atoms tagged 0 stayed where the potentials put them, and those tagged 2 moved as one body. The undoped stacks' and crystalline oxides' values were calculated beforehand in the DFT code, with the same PAW files. A threshold shift is the vacuum step of a blank, which is the same stack with a layer of HfO₂, less this stack's. The blank's layer has as many cations as this one. What HSE06 adds to the blank is taken from a blank with eight. No cell was tested for whether bonds still join the silica to the hafnia.", "check_against_measurements": "At this dose the method failed its check. With La, Al and Y, mean shifts from the blank were 0.37 V off, where predicting no shift gives 0.29, though the three came out in the measured order. From the stack with no layer, which wasn't the check's zero, they were 0.20 V off. The measured values were interpolated or scaled from other doses, and the other elements and quantities are unchecked at this one. No measured shift was compared for Nb.", "limits": "There is no silicon channel, gate metal or fixed charge, and the layer was put at the interface by hand. The potentials have no explicit long-range electrostatics. PET-MAD's energies favour large dipoles more than r²SCAN's do, so it probably exaggerates differences between layers. The slab's free faces can set its gap. The melt's height is fixed by an assumed volume for each oxide, which the added thickness mostly repeats.", "note": "This is one small glass. Its step scatters from glass to glass by 0.6 to 1.2 V, depending on the layer, so only the mean of many is a prediction. A state's shares are as the DFT code divides it among the atoms, and another division would give other shares.", "zero_of_the_shifts": "The blank only adds HfO₂ to HfO₂, which should shift nothing, yet its vacuum step lies 0.41 ± 0.05 V from that of the stack with no layer, for an unknown cause. So the zero of these shifts is unsure by about that much, and those from the blank were mostly more negative than the measured ones.", "threshold_shift_of_all_cells_V": {"mean": -0.447, "standard_error": 0.063, "cells": 127, "mean_from_the_stack_with_no_layer": -0.03}, "r2SCAN": {"vacuum_step_hafnia_less_silica_eV": -1.073, "slab_gap_eV": 3.09, "highest_filled_state_shares": {"O": 0.95, "Si": 0.0, "Hf": 0.05, "Nb": 0.0}, "lowest_empty_state_shares": {"O": 0.31, "Si": 0.01, "Hf": 0.01, "Nb": 0.67}, "threshold_shift_V": -0.705, "largest_force_left_eV_per_angstrom": 0.114, "dopants": {"Nb": {"effective_coordination_number": 4.92, "oxygen_bond_angstrom": 1.934, "share_of_its_oxygens_on_Si": 0.11, "share_of_its_oxygens_on_Hf": 0.56}}, "Si_O_Si_bridges": 45, "oxygens_on_one_Si": 6, "O_O_bonds": 0}, "structure_from_the_learned_potentials": {"cell_angstrom": [10.5, 10.5, 32.0], "elements": "O O O Si O O Si Si O O O O O O Si O O Si Si O O O Si O O Si Si Si Si O O O Si Si O O O O O O O O O Si O Si O O O O O O Si Si Si O Si O Si O Si O O Si O Si Si O O O O O O O Hf O O O Hf O O O Hf O O O O Hf Hf Hf O Hf Hf Hf O Hf Hf O Hf O Hf Hf O O O Hf Hf O O O O O Hf O O O Hf O O O Hf Hf O Hf O Hf Hf O O O O O O O O O Hf O O O O O O O O Nb Nb O O O O Nb O O O Nb O O O O O O O O Nb O O Nb O Nb Nb O O Nb O O O Nb Nb O O O Nb O O O", "tags": "001010111011001110000110000011110101011110001100110011000111111100001100212122211211121222112121112111212212211112122212222121111112221122221212111111111111111111111111111111111111111111", "positions_angstrom": [[1.993, 1.491, 9.067], [4.124, 2.274, 7.67], [1.785, 9.288, 12.45], [9.264, 4.665, 6.145], [8.318, 0.881, 10.659], [5.684, 2.677, 5.638], [4.759, 10.224, 9.687], [3.922, 4.221, 11.237], [8.885, 3.506, 9.882], [8.797, 4.752, 7.7], [8.607, 8.891, 10.137], [0.969, 5.727, 9.872], [2.145, 7.383, 8.13], [10.11, 0.345, 8.822], [6.445, 5.644, 10.453], [10.17, 1.075, 15.703], [3.568, 3.644, 9.79], [0.971, 0.713, 8.059], [4.201, 2.12, 6.064], [4.209, 0.537, 5.702], [8.827, 8.846, 6.155], [4.628, 3.089, 12.145], [8.697, 10.352, 9.435], [0.707, 1.694, 6.776], [6.186, 9.282, 6.134], [2.077, 8.446, 6.897], [9.853, 7.606, 6.465], [4.667, 9.713, 6.523], [4.905, 1.528, 11.86], [4.412, 8.706, 12.598], [1.094, 6.694, 12.351], [6.557, 4.572, 9.248], [0.854, 7.152, 9.094], [8.782, 4.149, 11.367], [7.365, 2.613, 7.769], [4.999, 5.44, 11.153], [4.688, 10.034, 8.111], [3.432, 9.589, 10.379], [9.789, 8.477, 12.675], [0.728, 8.248, 10.298], [3.681, 0.677, 12.497], [10.065, 7.369, 8.091], [2.804, 2.816, 5.491], [7.881, 3.848, 8.687], [4.877, 1.26, 10.238], [7.905, 1.45, 12.13], [1.689, 9.894, 7.502], [1.978, 3.761, 7.768], [10.283, 4.455, 11.833], [6.586, 7.116, 9.84], [3.549, 8.567, 6.222], [7.71, 10.076, 8.158], [3.286, 9.675, 12.003], [1.079, 5.343, 11.456], [2.926, 2.761, 8.637], [8.186, 3.61, 5.472], [1.425, 3.113, 6.382], [6.078, 9.561, 10.308], [8.997, 1.766, 14.855], [8.918, 1.077, 13.354], [7.138, 8.414, 10.63], [7.979, 3.064, 12.214], [8.396, 8.806, 15.156], [0.69, 8.221, 11.927], [9.304, 6.249, 5.729], [7.235, 2.443, 6.147], [7.643, 9.903, 6.548], [7.726, 0.898, 5.856], [7.795, 5.453, 11.382], [2.479, 4.631, 11.841], [0.268, 4.088, 5.812], [0.856, 7.983, 5.913], [8.214, 4.682, 26.475], [1.417, 1.836, 21.58], [1.67, 2.929, 26.099], [3.53, 6.559, 13.615], [8.211, 1.183, 26.471], [0.198, 9.93, 24.714], [9.584, 8.18, 25.0], [4.08, 6.096, 20.889], [9.185, 6.308, 20.703], [0.196, 2.932, 24.712], [5.346, 1.283, 21.167], [9.299, 4.788, 22.897], [5.841, 9.534, 14.651], [2.921, 9.937, 24.516], [4.184, 1.37, 22.826], [1.67, 9.93, 26.101], [1.67, 6.429, 26.095], [6.921, 6.43, 26.103], [3.212, 3.851, 17.963], [2.712, 6.4, 22.407], [4.336, 8.182, 24.998], [10.398, 8.069, 19.952], [2.964, 8.182, 26.467], [7.812, 9.774, 22.447], [5.194, 7.918, 21.087], [3.964, 7.992, 22.717], [6.917, 2.93, 26.1], [1.596, 4.587, 22.517], [2.846, 2.904, 22.423], [7.319, 9.66, 19.05], [0.521, 1.181, 26.527], [3.3, 9.436, 17.511], [2.964, 4.68, 26.466], [9.584, 1.18, 25.0], [7.546, 6.252, 18.604], [5.773, 8.184, 26.528], [5.446, 2.929, 24.71], [8.226, 4.239, 18.81], [9.396, 1.017, 22.73], [6.682, 8.06, 22.57], [8.046, 2.942, 22.437], [2.923, 6.432, 24.512], [6.649, 3.038, 20.854], [5.449, 6.432, 24.713], [4.332, 1.18, 25.0], [0.523, 4.683, 26.525], [6.756, 4.656, 22.677], [8.172, 9.931, 24.517], [6.919, 9.93, 26.1], [9.582, 4.681, 25.0], [8.214, 8.18, 26.473], [10.416, 0.421, 17.574], [0.523, 8.178, 26.526], [0.078, 4.88, 21.212], [8.019, 6.492, 22.413], [6.673, 1.197, 19.171], [1.336, 4.219, 19.795], [6.016, 9.537, 17.322], [4.119, 4.675, 22.889], [8.171, 6.43, 24.517], [0.199, 6.43, 24.706], [5.772, 4.68, 26.525], [6.051, 7.95, 19.108], [4.19, 3.118, 20.921], [4.335, 4.68, 24.996], [5.77, 1.18, 26.526], [2.917, 2.926, 24.513], [2.963, 1.182, 26.476], [1.1, 6.923, 21.382], [8.168, 2.934, 24.516], [9.201, 8.176, 22.846], [5.45, 9.931, 24.707], [5.584, 4.502, 19.208], [8.362, 7.635, 13.692], [6.832, 3.067, 18.767], [1.256, 6.281, 16.011], [4.259, 7.768, 15.864], [0.453, 4.133, 17.123], [6.921, 1.18, 22.529], [2.511, 10.13, 19.147], [1.773, 1.022, 18.195], [9.343, 6.151, 14.166], [0.572, 9.189, 18.328], [10.373, 1.005, 21.007], [7.217, 8.135, 12.203], [9.553, 3.03, 21.129], [7.509, 1.352, 15.467], [6.355, 1.087, 12.444], [9.839, 1.355, 19.25], [9.096, 3.392, 15.04], [0.669, 6.584, 18.81], [8.76, 5.81, 16.845], [1.634, 5.109, 18.218], [8.568, 7.951, 18.856], [8.446, 10.287, 17.493], [7.109, 10.055, 15.863], [1.004, 9.885, 20.641], [4.439, 7.983, 17.841], [4.668, 4.692, 17.242], [3.661, 8.42, 19.699], [5.957, 6.245, 17.316], [4.964, 7.754, 14.153], [3.793, 0.57, 20.061], [3.423, 6.308, 17.934], [3.89, 4.683, 15.519], [9.924, 4.986, 15.696], [5.381, 4.669, 21.303], [5.996, 3.266, 17.081], [6.616, 6.239, 20.773], [8.828, 9.818, 20.652], [2.378, 5.551, 14.729], [1.1, 4.39, 14.268], [6.128, 9.831, 20.915], [6.582, 6.843, 14.256]]}, "structure_after_r2SCAN": {"cell_angstrom": [10.5, 10.5, 32.0], "elements": "O O O Si O O Si Si O O O O O O Si O O Si Si O O O Si O O Si Si Si Si O O O Si Si O O O O O O O O O Si O Si O O O O O O Si Si Si O Si O Si O Si O O Si O Si Si O O O O O O O Hf O O O Hf O O O Hf O O O O Hf Hf Hf O Hf Hf Hf O Hf Hf O Hf O Hf Hf O O O Hf Hf O O O O O Hf O O O Hf O O O Hf Hf O Hf O Hf Hf O O O O O O O O O Hf O O O O O O O O Nb Nb O O O O Nb O O O Nb O O O O O O O O Nb O O Nb O Nb Nb O O Nb O O O Nb Nb O O O Nb O O O", "tags": "001010111011001110000110000011110101011110001100110011000111111100001100212122211211121222112121112111212212211112122212222121111112221122221212111111111111111111111111111111111111111111", "positions_angstrom": [[1.993, 1.491, 9.067], [4.124, 2.274, 7.67], [1.706, 9.242, 12.459], [9.264, 4.665, 6.145], [8.361, 0.783, 10.716], [5.684, 2.677, 5.638], [4.736, 10.112, 9.708], [3.903, 4.077, 11.267], [8.84, 3.463, 9.908], [8.797, 4.752, 7.7], [8.592, 8.829, 10.131], [0.99, 5.697, 9.81], [2.145, 7.383, 8.13], [10.11, 0.345, 8.822], [6.422, 5.541, 10.538], [9.991, 0.419, 15.919], [3.66, 3.598, 9.764], [0.971, 0.713, 8.059], [4.201, 2.12, 6.064], [4.209, 0.537, 5.702], [8.827, 8.846, 6.155], [4.51, 2.906, 12.196], [8.707, 10.302, 9.442], [0.707, 1.694, 6.776], [6.186, 9.282, 6.134], [2.077, 8.446, 6.897], [9.853, 7.606, 6.465], [4.667, 9.713, 6.523], [4.897, 1.364, 11.911], [4.138, 8.257, 12.755], [1.293, 6.608, 12.284], [6.557, 4.544, 9.278], [0.854, 7.152, 9.094], [8.8, 4.041, 11.42], [7.365, 2.613, 7.769], [4.992, 5.293, 11.251], [4.688, 10.034, 8.111], [3.477, 9.388, 10.449], [9.789, 8.065, 12.757], [0.676, 8.198, 10.327], [3.817, 0.376, 12.605], [10.065, 7.369, 8.091], [2.804, 2.816, 5.491], [7.881, 3.848, 8.687], [4.806, 1.133, 10.291], [7.962, 1.293, 12.215], [1.689, 9.894, 7.502], [1.978, 3.761, 7.768], [10.274, 4.507, 11.799], [6.592, 7.017, 9.953], [3.549, 8.567, 6.222], [7.71, 10.076, 8.158], [3.275, 9.436, 12.078], [1.116, 5.283, 11.381], [2.926, 2.761, 8.637], [8.186, 3.61, 5.472], [1.425, 3.113, 6.382], [6.075, 9.477, 10.324], [8.877, 1.188, 15.052], [8.82, 0.713, 13.473], [7.143, 8.349, 10.682], [8.221, 2.885, 12.341], [8.233, 8.27, 15.172], [0.693, 8.084, 11.957], [9.304, 6.249, 5.729], [7.235, 2.443, 6.147], [7.643, 9.903, 6.548], [7.726, 0.898, 5.856], [7.735, 5.294, 11.518], [2.406, 4.406, 11.755], [0.268, 4.088, 5.812], [0.856, 7.983, 5.913], [7.95, 3.688, 26.685], [1.178, 0.843, 21.806], [1.406, 1.936, 26.309], [3.481, 5.864, 13.747], [7.948, 0.189, 26.681], [-0.066, 8.937, 24.924], [9.32, 7.186, 25.21], [3.799, 5.124, 21.074], [8.924, 5.332, 20.856], [-0.068, 1.938, 24.922], [5.107, 0.314, 21.363], [9.042, 3.817, 23.092], [5.617, 8.946, 14.878], [2.657, 8.943, 24.726], [3.945, 0.379, 23.022], [1.406, 8.936, 26.311], [1.406, 5.435, 26.305], [6.657, 5.436, 26.313], [3.06, 2.991, 18.277], [2.46, 5.416, 22.613], [4.072, 7.188, 25.208], [10.209, 7.138, 20.152], [2.7, 7.188, 26.677], [7.568, 8.808, 22.652], [4.939, 6.96, 21.266], [3.725, 6.996, 22.904], [6.653, 1.936, 26.31], [1.364, 3.587, 22.658], [2.616, 1.908, 22.63], [7.118, 8.739, 19.222], [0.258, 0.187, 26.737], [3.111, 8.513, 17.663], [2.701, 3.686, 26.676], [9.32, 0.186, 25.21], [7.396, 5.345, 18.775], [5.509, 7.19, 26.738], [5.182, 1.935, 24.92], [8.018, 3.324, 18.923], [9.158, 0.047, 22.957], [6.435, 7.106, 22.763], [7.792, 1.96, 22.648], [2.659, 5.438, 24.722], [6.416, 2.092, 21.058], [5.185, 5.438, 24.923], [4.068, 0.186, 25.21], [0.259, 3.689, 26.735], [6.498, 3.686, 22.894], [7.908, 8.937, 24.726], [6.656, 8.937, 26.31], [9.318, 3.687, 25.21], [7.951, 7.186, 26.683], [10.262, -0.43, 17.738], [0.26, 7.184, 26.736], [-0.189, 3.892, 21.41], [7.766, 5.532, 22.612], [6.454, 0.278, 19.374], [0.945, 3.247, 19.896], [5.875, 8.672, 17.504], [3.874, 3.699, 23.093], [7.907, 5.437, 24.727], [-0.065, 5.436, 24.916], [5.508, 3.686, 26.734], [5.875, 6.987, 19.255], [3.951, 2.146, 21.122], [4.071, 3.686, 25.206], [5.506, 0.186, 26.736], [2.654, 1.932, 24.723], [2.699, 0.188, 26.686], [0.833, 5.939, 21.612], [7.904, 1.94, 24.726], [8.95, 7.195, 23.04], [5.187, 8.938, 24.917], [5.375, 3.567, 19.42], [8.288, 7.209, 13.649], [6.614, 2.149, 18.973], [0.987, 5.794, 15.905], [4.261, 6.941, 15.995], [0.465, 3.564, 17.076], [6.669, 0.206, 22.729], [2.288, 9.176, 19.321], [1.638, 0.09, 18.324], [9.145, 5.652, 14.252], [0.361, 8.326, 18.52], [10.133, 0.023, 21.217], [7.227, 8.083, 12.261], [9.29, 2.032, 21.344], [7.399, 0.685, 15.642], [6.381, 1.047, 12.461], [9.698, 0.424, 19.441], [8.998, 2.812, 15.24], [0.604, 5.762, 19.001], [8.643, 5.113, 17.027], [1.505, 4.22, 18.448], [8.392, 7.071, 19.06], [8.262, 9.456, 17.667], [6.941, 9.399, 16.059], [0.796, 8.905, 20.854], [4.29, 7.104, 17.955], [4.489, 3.777, 17.41], [3.477, 7.503, 19.845], [5.834, 5.232, 17.468], [4.798, 7.191, 14.21], [3.534, -0.391, 20.29], [3.267, 5.446, 18.049], [3.602, 3.885, 15.756], [9.783, 4.492, 15.746], [5.132, 3.709, 21.514], [5.746, 2.299, 17.295], [6.339, 5.294, 21.005], [8.615, 8.925, 20.872], [2.242, 4.923, 14.866], [1.002, 3.826, 14.243], [5.914, 8.865, 21.077], [6.459, 6.411, 14.043]]}, "run_times": ["melt and quench of 2 cells with the learned potential PET-MAD, 64 runs (186 atoms): 3,165 to 6,610 s each on 4 vCPUs (AMD EPYC, Intel Xeon).", "r²SCAN relaxation, 128 runs (186 atoms): 113 to 1,153 s each on 16 vCPUs (AMD EPYC, Intel Xeon).", "HSE06 single point, 4 runs (186 atoms): 591 to 1,228 s each on 16 vCPUs (AMD EPYC, Intel Xeon)."]}